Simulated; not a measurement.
{"formula": "Ba2InGa2", "space_group": "C2/c", "property": "plasma frequency and Fermi velocity", "method": {"name": "r²SCAN", "program": "The DFT code and BoltzTraP2 26.3.1", "known_error": "In our tests on 28 metals, its plasma frequencies missed the measured ones by 13% in the median and were mostly too high, most of all in the magnets Fe and FeSn, at 1.7 and 2.6 times the measured."}, "notes": ["BoltzTraP2 interpolated the bands from 1272 irreducible k-points. The sums over the Fermi surface are at 300 K, without spin–orbit coupling. The plasma frequency is Drude's, unscreened. All electrons are taken to have one mean free path λ, which isn't calculated. Correlations that make electrons heavier are left out."], "values": {"plasma_frequency_eV": 2.47, "rms_fermi_velocity_1e5_m_per_s": 3.54, "resistivity_times_mean_free_path_1e-16_ohm_m2": 31.6, "lowest_plasma_frequency_eV": 1.7, "highest_plasma_frequency_eV": 3.46, "resistivity_times_mean_free_path_along_best_axis_1e-16_ohm_m2": 18.5, "resistivity_times_mean_free_path_along_worst_axis_1e-16_ohm_m2": 52.8}, "structure": {"cell": {"a": 11.162, "b": 6.576, "c": 9.199, "beta": 107.92}, "sites": [["Ba", "8f", 0.1415, 0.1497, 0.1377], ["In", "4e", 0, 0.6171, 0.25], ["Ga", "8f", 0.1545, 0.3551, 0.4945]], "relaxed_in": "r²SCAN", "starting_structure": "a calculated one from the Alexandria database"}, "ground_state": {"method": "r²SCAN", "program": "dft", "energy_above_hull_meV_per_atom": 98, "magnetic_order": "none"}, "notes_on_the_results": {"notes": ["The plasma frequency is 3.46 eV at 3° from [10−1], 1.85 at 9° from [101] and 1.70 along b, with a root mean square of 2.47. On their own k-mesh, these sums have 0.60 states per eV and atom at the Fermi level.", "The resistivity times λ is 18.5 × 10⁻¹⁶ Ω m² at 2° from [10−1], 45.8 at 9° from [101] and 52.8 along b, with a harmonic mean of 31.6."]}, "run_times": {"this_property": ["r²SCAN single point with band energies, 7 runs (10 atoms, 144 k-points): from 12 s (bands at 72 k-points) to 94 s (bands at 1,272 k-points) on 16 vCPUs, summing to 3.5 min.", "BoltzTraP2, band interpolation and Boltzmann transport, 4 runs (10 atoms, 5 bands): from 3 s (171 irreducible k-points) to 8 s (1,272 irreducible k-points) on 4 vCPUs (Intel Xeon), summing to 20 s.", "Together these used 58 vCPU-minutes."]}}